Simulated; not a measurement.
{"formula": "Ba2TbO3Cl", "space_group": "P4/nmm", "property": "refractive index and optical absorption", "method": {"name": "r²SCAN by independent particles, moved to HSE06's gap, without excitons, local fields, phonons or spin–orbit coupling", "program": "our DFT code", "known_error": "We have no test with 4f electrons held in the core, and in our tests on 54 other crystals with direct gaps over 1.2 eV, it missed the refractive index measured below the gap by 3% on average."}, "notes": ["The 4f electrons of Tb are held in the core, so every transition from or to them is missing, and the real crystal can absorb light below these onsets.", "The remaining notes are on the crystal's structure and ground state.", "Tb is calculated as trivalent, with its 4f electrons held in the core, so their moment and levels are left out. Its PAW file is pslibrary's, regenerated with an added f projector that was set by agreement with VASP.", "Tb's filled 4f level can really lie above the anions' bands, and narrow the gap greatly.", "The gap in r²SCAN is usually too narrow, unless a real 4f level lies inside it."], "structure": {"origin_choice": 2, "cell": {"a": 4.418, "c": 14.848}, "sites": [["Ba", "2c", 0.25, 0.25, 0.095], ["Ba", "2c", 0.25, 0.25, 0.3531], ["Tb", "2c", 0.25, 0.25, 0.7819], ["O", "2c", 0.25, 0.25, 0.9275], ["O", "4f", 0.75, 0.25, 0.2422], ["Cl", "2c", 0.25, 0.25, 0.5754]], "relaxed_in": "r²SCAN", "starting_structure": "a guess, made by putting other elements into another crystal's structure, and relaxing or resizing it with learned potentials"}, "values": {"refractive_index_at_long_wavelengths": 1.87, "electronic_permittivity": 3.51, "refractive_index_at_589_nm": 1.91, "refractive_index_at_589_nm_by_polarisation": {"across c": 1.89, "along c": 1.93}, "birefringence_at_long_wavelengths": 0.031, "birefringence_at_589_nm": 0.033, "abbe_number": 41, "onset_of_direct_absorption_at_1_per_μm_eV": 5.57, "onset_above_band_gap_eV": 0.8, "onset_of_direct_absorption_at_10_per_μm_eV": 6.08, "direct_absorption_at_589_nm_per_μm": 0, "efficiency_of_an_ideal_solar_cell_0.5_μm_thick_by_direct_absorption_percent": 0.0}, "ground_state": {"method": "r²SCAN", "program": "our DFT code", "energy_above_hull_meV_per_atom": 0, "magnetic_order_without_4f_moments": "none"}, "notes_on_the_results": {"notes": ["Every transition is moved up by 1.04 eV, which makes the least direct gap 4.78 eV, as in HSE06. That is also its band gap.", "The transition across r²SCAN's least direct gap, at Γ, is forbidden or nearly so: its Kane energy 2|p|²/m is under 0.01 eV. The first transition at that point whose mean Kane energy is 1 eV or more lies 1.15 eV higher.", "Direct absorption that is under 1 per μm, but can still matter in a thick piece, begins at the least direct gap of 4.78 eV.", "Some polarisation reaches 1 per μm at 5.53 eV, and at 5.97 eV all of them do, a spread of 0.43 eV. By axis, it is first reached at 5.53 eV across c and 5.97 eV along c.", "Up to 12 eV, the mean ε₂, smoothed by 0.1 eV, has peaks of 5.6 at 8.2 eV and 5.5 at 9.4 eV.", "The onsets share the error of HSE06's gap. In our tests on crystals other than halides to which it gave 4 to 6 eV, HSE06 missed 14 measured band gaps by 0.4 eV on average, nearly always too narrow, and 28 edges of absorption by as much, either way."]}, "run_times": {"this_property": ["Our DFT code, HSE06 single point with band energies (14 atoms, 18 k-points, bands at 5 k-points): 47 s on 16 vCPUs (AMD EPYC).", "Our DFT code, r²SCAN single point with independent-particle optics (14 atoms, 64 k-points, 16-point k-mesh for the optics, 142 bands, k·p interpolation between the k-points): 48 s on 4 vCPUs (Intel Xeon).", "Our DFT code, r²SCAN single point with independent-particle optics (14 atoms, 64 k-points, 1 k-point for the optics, 60 empty bands): 22 s on 4 vCPUs (Intel Xeon).", "Together these used 17 vCPU-minutes."]}}